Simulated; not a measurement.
{"formula": "TaSe3", "space_group": "P2_1/m", "property": "relaxed structure and formation energy", "method": {"name": "r²SCAN+rVV10", "program": "dft", "known_error": "On layered crystals in our tests, it missed measured formation enthalpies by 0.08 eV per atom and volumes by 1.9% on average. Its competing phases and elements may have used one too. Put on one zero, their energies agreed within 0.13 meV per atom in nine of ten, but about one magnetic run in fifty ended in another state."}, "notes": ["A learned potential took the relaxation's first steps, and DFT finished it. No distortion of lower symmetry was looked for, except any that an order of spins or orbitals brings, so the crystal may be unstable against one.", "The values with spin–orbit coupling rest on a further run, with no atom moved. All the others leave it out.", "The hull is built from a list of measured and predicted phases of these elements, in the same method. Most of those were relaxed by a learned potential and then loosely by DFT, which in a few left the potential's cell as it was.", "In our tests the cohesive energies of 22 transition metals missed by 0.4 eV per atom on average, and a compound carries its elements' errors in proportion.", "A label such as Ta1 counts that element's sites, in the structure's order.", "The formation energy is relative to bcc Ta and trigonal Se."], "caution": "Some of these results are doubtful; see the notes after them.", "structure": {"cell": {"a": 9.895, "b": 3.51, "c": 10.503, "beta": 106.57}, "sites": [["Ta", "2e", 0.048, 0.25, 0.3288], ["Ta", "2e", 0.3746, 0.25, 0.8072], ["Se", "2e", 0.119, 0.25, 0.601], ["Se", "2e", 0.4253, 0.25, 0.0852], ["Se", "2e", 0.5795, 0.25, 0.3632], ["Se", "2e", 0.7425, 0.25, 0.6132], ["Se", "2e", 0.798, 0.25, 0.1319], ["Se", "2e", 0.9218, 0.25, 0.8447]], "relaxed_in": "r²SCAN+rVV10", "before_relaxation": {"source": "a calculated one from the Materials Project", "space_group": "P2_1/m", "cell": {"a": 10.109, "b": 3.527, "c": 10.75, "beta": 108.15}, "sites": [["Ta", "2e", 0.0458, 0.25, 0.3324], ["Ta", "2e", 0.3736, 0.25, 0.8092], ["Se", "2e", 0.118, 0.25, 0.6015], ["Se", "2e", 0.4279, 0.25, 0.0821], ["Se", "2e", 0.5835, 0.25, 0.3572], ["Se", "2e", 0.7468, 0.25, 0.6062], ["Se", "2e", 0.7967, 0.25, 0.1337], ["Se", "2e", 0.9255, 0.25, 0.8369]]}}, "values": {"formation_energy_eV_per_atom": -0.762, "energy_above_hull_meV_per_atom": 0, "cohesive_energy_eV_per_atom": 4.87, "band_gap_eV": 0.0, "states_at_fermi_level_per_eV_per_atom": 0.15, "unenhanced_sommerfeld_coefficient_mJ_per_K2_per_mol_of_atoms": 0.36, "density_g_per_cm3": 7.94, "volume_Å3_per_atom": 21.85, "magnetic_order": "none", "formation_energy_with_spin_orbit_eV_per_atom": -0.758, "band_gap_with_spin_orbit_eV": 0.0, "states_at_fermi_level_with_spin_orbit_per_eV_per_atom": 0.14, "dimensions_of_bonding": 2, "is_polar": false, "nearest_neighbours_Å": {"Se–Se": 2.57, "Ta–Se": 2.61}, "neighbours": {"Ta1": "8 Se at 2.61 to 2.74 Å", "Ta2": "8 Se (2 at 2.64, 4 at 2.65 and 2 at 2.82 Å)", "Se1": "4 Ta (2 at 2.65, 1 at 2.74 and 1 at 2.82 Å)", "Se2": "3 Ta (2 at 2.65 and 1 at 2.82 Å) and 1 Se at 2.88 Å", "Se3 and Se4": "2 Ta at 2.64 to 2.65 Å and 2 Se at 2.57 to 2.88 Å", "Se5": "3 Ta (2 at 2.65 and 1 at 2.73 Å)", "Se6": "1 Se at 2.57 Å and 2 Ta at 2.61 Å"}, "shortest_distances_of_other_pairs_Å": {"Ta–Ta": 3.51}, "lowest_mixture_of_other_formulas": [{"formula": "Ta2Se9", "space_group": "P-1", "share_of_atoms": 0.55, "formation_energy_eV_per_atom": -0.524, "structure_is_by_analogy": true}, {"formula": "TaSe2", "space_group": "P6_3/mmc", "share_of_atoms": 0.45, "formation_energy_eV_per_atom": -0.938, "structure_is_from": "the Materials Project"}], "energy_above_that_mixture_meV_per_atom": -52}, "measured": ["Measured: band gap 0 eV (a metal, no gap)."], "notes_on_the_results": {"notes": ["The states at the Fermi level are averaged over about 0.1 eV. Its bands overlap so little that this average may be what gives it most of them, so they and the Sommerfeld coefficient are only rough.", "Through its 8 Se, each Ta shares faces with 2 Ta, edges with 4 Ta, and a corner with 1 Ta.", "The strongest bonds, judged by their lengths, form layers, and the shortest contact between those is Se–Se at 3.56 Å.", "Another structure of this formula, one from the Materials Project in space group P2_1/m too but with its atoms arranged differently, lies 11 meV per atom above the crystal.", "No lower state came from starting with parallel spins.", "It has no gap, as the valence and conduction bands overlap, by at least 0.17 eV.", "With spin–orbit coupling it has no gap, as the valence and conduction bands overlap by at least 0.07 eV. Without it there is none, as they overlap by at least 0.17 eV. The two overlaps come from different k-points, so a change in them needn't all be the coupling's.", "Its bands, in r²SCAN+rVV10, touch or overlap only slightly, and that functional can close a real gap."]}, "run_times": {"relaxation_and_ground_state": ["r²SCAN+rVV10 single point, 4 runs (16 atoms): from 9 s (90 k-points, light settings) to 12 s (36 k-points, spin-polarised) on 16 vCPUs (AMD EPYC), summing to 42 s.", "r²SCAN+rVV10 relaxation, 2 runs (16 atoms): 26 s (108 k-points, 10 steps) and 32 s (264 k-points, 6 steps) on 16 vCPUs (AMD EPYC).", "r²SCAN+rVV10 single point with band energies, 3 runs (16 atoms, 140 k-points): from 11 s (bands at 20 k-points) to 22 s (bands at 187 k-points) on 16 vCPUs (AMD EPYC), summing to 45 s.", "r²SCAN+rVV10 single point with density of states (16 atoms, 48 k-points, 384-point k-mesh for the density of states): 13 s on 16 vCPUs (AMD EPYC).", "r²SCAN+rVV10+SOC single point with density of states (16 atoms, 48 k-points, 384-point k-mesh for the density of states): 57 s on 16 vCPUs (AMD EPYC).", "r²SCAN+rVV10+SOC single point with band energies (16 atoms, 48 k-points, bands at 15 k-points): 30 s on 16 vCPUs (AMD EPYC).", "Together these used 65 vCPU-minutes."]}}